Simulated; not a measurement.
{"formula": "CrGeRuO6", "space_group": "P4_2nm", "property": "band gap", "method": {"name": "HSE06, without phonons or spin–orbit coupling", "program": "dft", "known_error": "In our tests on 44 magnetic insulators of 3d metals, HSE06 missed the measured gap, mostly an edge of absorption, by 0.7 eV on average, and was usually too wide."}, "notes": ["An atomic sphere holds only a third to three quarters of a 4d or 5d ion's spin.", "The remaining notes are on the crystal's structure and ground state.", "r²SCAN+U can choose the wrong magnetic order, or give one to a crystal that really has none."], "caution": "Some of these results are doubtful; see the notes after them.", "values": {"band_gap_eV": 1.27, "gap_type": "direct", "valence_top_at": "A", "conduction_bottom_at": "A", "least_direct_gap_eV": 1.27, "sizes_of_the_largest_moments_within_atomic_spheres_μB": {"Cr": 2.35, "Ru": 1.57, "O": 0.15}}, "structure": {"cell": {"a": 4.512, "c": 8.808}, "sites": [["Cr", "2a", 0, 0, 0], ["Ge", "2a", 0, 0, 0.3326], ["Ru", "2a", 0, 0, 0.6699], ["O", "4c", 0.191, 0.191, 0.4967], ["O", "4c", 0.1914, 0.1914, 0.1714], ["O", "4c", 0.203, 0.203, 0.833]], "relaxed_in": "r²SCAN+U (U = 1 eV on Cr)", "starting_structure": "a calculated one from the Alexandria database"}, "ground_state": {"method": "r²SCAN+U", "program": "dft", "energy_above_hull_meV_per_atom": 15, "band_gap_eV": 0.23, "magnetic_order": "ferrimagnetic"}, "notes_on_the_results": {"notes": ["Both edges belong to the spin of the positive moments.", "HSE06 can hold up moments and open a false gap in a compound of a 4d or 5d metal that is really a metal, as many ruthenates and molybdates are.", "The remaining notes are on the crystal's structure and ground state.", "The ground state leaves out spin–orbit coupling, which is strong on Ru, and can change or remove the moments, and with them the order and any gap."]}, "run_times": {"this_property": ["HSE06 single point with band energies, 2 runs (18 atoms, 75 k-points, bands at 5 k-points, spin-polarised): 47 to 63 s each on 16 vCPUs (AMD EPYC)."]}}